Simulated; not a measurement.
{"formula": "Ba2Cu4Te4O11Cl4", "space_group": "P-1", "property": "band gap and magnetic moments under pressure", "method": {"name": "r²SCAN, from cells of slightly less and more volume with the shape and atoms relaxed, at 0 K", "program": "dft", "known_error": "In our tests of r²SCAN on nine mostly stiff crystals without moments, the gap's dE/d ln V was on average 1.0 eV from the measured one and its dE/dP 7 meV per GPa, though a soft crystal's error per GPa can be many times that, and those tests say nothing of a magnet's slopes."}, "notes": ["The slopes leave out spin–orbit coupling, which can change them.", "The remaining notes are on the crystal's structure and ground state.", "r²SCAN can choose the wrong magnetic order, or give one to a crystal that really has none."], "caution": "Some of these results are doubtful; see the notes after them.", "structure": {"cell": {"a": 9.259, "b": 9.263, "c": 12.199, "alpha": 110.76, "beta": 98.45, "gamma": 108.36}, "sites": [["Ba", "2i", 0.0189, 0.2798, 0.0505], ["Ba", "2i", 0.4784, 0.2158, 0.9418], ["Cu", "2i", 0.187, 0.4013, 0.8309], ["Cu", "2i", 0.2266, 0.0975, 0.5147], ["Cu", "2i", 0.2968, 0.4121, 0.4633], ["Cu", "2i", 0.3152, 0.1008, 0.1707], ["Te", "2i", 0.0251, 0.9749, 0.7414], ["Te", "2i", 0.22, 0.7794, 0.2604], ["Te", "2i", 0.2704, 0.745, 0.7609], ["Te", "2i", 0.4507, 0.5246, 0.2375], ["Cl", "2i", 0.1258, 0.4609, 0.3457], ["Cl", "2i", 0.1581, 0.3186, 0.5878], ["Cl", "2i", 0.3698, 0.0424, 0.6429], ["Cl", "2i", 0.4742, 0.298, 0.4125], ["O", "2i", 0.0221, 0.6187, 0.1479], ["O", "2i", 0.0893, 0.0556, 0.1474], ["O", "2i", 0.1262, 0.9476, 0.336], ["O", "2i", 0.1648, 0.1965, 0.8505], ["O", "2i", 0.1938, 0.9077, 0.8462], ["O", "2i", 0.2285, 0.6355, 0.8633], ["O", "2i", 0.2787, 0.873, 0.1516], ["O", "2i", 0.3091, 0.5884, 0.154], ["O", "2i", 0.3308, 0.295, 0.1355], ["O", "2i", 0.4152, 0.4523, 0.8624], ["O", "2i", 0.48, 0.8851, 0.8606]], "relaxed_in": "r²SCAN", "starting_structure": "a calculated one from the Materials Project"}, "values": {"gap_slope_with_pressure_meV_per_GPa": null, "gap_slope_with_log_volume_eV": null, "least_direct_gap_slope_with_log_volume_eV": null, "log_moment_slope_with_log_volume": null, "hydrostatic_bulk_modulus_GPa": null}, "ground_state": {"method": "r²SCAN", "program": "dft", "energy_above_hull_meV_per_atom": 0, "band_gap_eV": 0.34, "band_gap_with_spin_orbit_eV": 0.28, "magnetic_order": "antiferromagnetic"}, "notes_on_the_results": {"notes": ["Under pressure the cell's shape doesn't follow smoothly, so the numbers that follow may be far off, and don't count as results. With 1% less and more volume (steps of 0.01 in ln V), and the shape and atoms relaxed, in the same magnetic order, the pressure changes by +0.25 and −0.48 GPa, which is a bulk modulus of 36.5 GPa. Each 1% of volume changes a by 0.13%, b by 0.08% and c by 0.41%, and the angles too. The r²SCAN gap changes by −2 meV when squeezed and by −43 meV when stretched. Those make no single slope. The squeezed side alone gives a dE/d ln V of 0.23 eV and the stretched side −4.34, and neither counts as a result. The least direct gap changes by −2 meV when squeezed and by −43 meV when stretched. Those make no single slope. The squeezed side alone gives a dE/d ln V of 0.23 eV and the stretched side −4.34, and neither counts as a result. The integral of the spin density's size, which is 0.09 μB per atom, changes by 0.00% when squeezed and by −0.02% when stretched, so d ln m/d ln V is −0.01.", "Its elastic constants didn't settle whether the structure is mechanically stable, and these results are for it with its symmetry kept.", "The remaining notes are on the crystal's structure and ground state.", "The ground state's band edges weren't searched for again with spin–orbit coupling, so its gap with that may be too wide.", "Without a U, the gap in r²SCAN of a compound with moments on an open d shell can be several times too narrow."]}, "run_times": {"this_property": ["r²SCAN relaxation in a fixed cell, 11 runs (50 atoms, 48 k-points, spin-polarised): from 12 min (8 steps) to 35 min (11 steps) on 16 vCPUs (Intel Xeon), summing to 3.8 h.", "r²SCAN single point with band energies, 3 runs (50 atoms, 48 k-points, bands at 28 k-points, spin-polarised): 4.9 to 7.9 min each on 16 vCPUs (Intel Xeon), summing to 18 min.", "Together these used 66 vCPU-hours."]}}